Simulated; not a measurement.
{"formula": "Ca3Pd2Zn4", "space_group": "C2/m", "property": "plasma frequency and Fermi velocity", "method": {"name": "r²SCAN", "program": "The DFT code and BoltzTraP2 26.3.1", "known_error": "In our tests on 28 metals, its plasma frequencies missed the measured ones by 13% in the median and were mostly too high, most of all in the magnets Fe and FeSn, at 1.7 and 2.6 times the measured."}, "notes": ["BoltzTraP2 interpolated the bands from 6620 irreducible k-points. The sums over the Fermi surface are at 300 K, without spin–orbit coupling. The plasma frequency is Drude's, unscreened. All electrons are taken to have one mean free path λ, which isn't calculated. Correlations that make electrons heavier are left out."], "structure": {"cell": {"a": 10.364, "b": 4.487, "c": 8.602, "beta": 110.02}, "sites": [["Ca", "2a", 0, 0, 0], ["Ca", "4i", 0.3607, 0, 0.3124], ["Pd", "4i", 0.3439, 0, 0.6821], ["Zn", "4i", 0.1035, 0, 0.427], ["Zn", "4i", 0.2768, 0, 0.939]], "relaxed_in": "r²SCAN", "starting_structure": "a calculated one from the Alexandria database"}, "values": {"plasma_frequency_eV": 4.52, "rms_fermi_velocity_1e5_m_per_s": 5.3, "resistivity_times_mean_free_path_1e-16_ohm_m2": 14.4, "lowest_plasma_frequency_eV": 4.07, "highest_plasma_frequency_eV": 5.08, "resistivity_times_mean_free_path_along_best_axis_1e-16_ohm_m2": 11.3, "resistivity_times_mean_free_path_along_worst_axis_1e-16_ohm_m2": 17.4}, "ground_state": {"method": "r²SCAN", "program": "dft", "energy_above_hull_meV_per_atom": 62, "magnetic_order": "none"}, "notes_on_the_results": {"notes": ["The plasma frequency is 5.08 eV along b, 4.36 at 8° from c and 4.07 at 8° from the normal to the bc plane, with a root mean square of 4.52. On their own k-mesh, these sums have 0.58 states per eV and atom at the Fermi level.", "The resistivity times λ is 11.3 × 10⁻¹⁶ Ω m² along b, 15.7 at 13° from [10−1] and 17.4 at 2° from [101], with a harmonic mean of 14.4."]}, "run_times": {"this_property": ["r²SCAN single point with band energies, 13 runs (9 atoms, 240 k-points): from 13 s (bands at 134 k-points) to 46 s (bands at 1,655 k-points) on 16 vCPUs (AMD EPYC), summing to 5.7 min.", "BoltzTraP2, band interpolation and Boltzmann transport, 4 runs (9 atoms, 6 bands): from 5 s (134 irreducible k-points) to 26 s (2,341 irreducible k-points) on 4 vCPUs (AMD EPYC), summing to 46 s.", "BoltzTraP2, band interpolation and Boltzmann transport (9 atoms, 6 bands, 6,620 irreducible k-points): 1.7 min on 32 vCPUs (AMD EPYC).", "Together these used 2.5 vCPU-hours."]}}